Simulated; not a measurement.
{"series": "Ti(N(CH3)2)2Cl2* → Ti(N(CH3)2)Cl2* + N(CH3)2* on Al₃Ti(110)", "what_changes": "the layer that covers the face", "about": "These values are gathered from the members' own records, and the series may have further members that aren't given here. A pair of members is compared in the methods that have both. The methods disagree on it if two put it in opposite orders, each by more than any stated margin, and it's otherwise too close to tell if one is within that margin. Signs are counted likewise. A percentage is null where the mean size is within the margin. Agreement between methods doesn't show that they're right.", "quantities": [{"quantity": "the top above the free molecule, in eV", "methods_and_checks": ["Plane-wave PAW DFT. rev-vdW-DF2 made the structures and vibrations, from starts that learned potentials proposed, and r²SCAN+rVV10, optB88-vdW and RPBE are single points on those structures. optB88-vdW is close kin to rev-vdW-DF2, so their agreement shows little. RPBE has no dispersion, so it binds large fragments too weakly, to the slab and to each other. A star marks what is adsorbed. Energies are electronic, with no zero-point energy unless they say so. PET-MAD ran with D3 dispersion. A covered cell keeps its whole layer, and no barrier to getting through that is counted. Against 15 barriers of small molecules on Ru, Rh, Ir and NiAl, derived from measurements (three are those of functionals that match molecular beams, one of them RPBE), the mean absolute error was 0.41 eV (46% of the mean size) in rev-vdW-DF2, 0.50 (55%) in r²SCAN+rVV10, 0.35 (39%) in optB88-vdW and 0.16 (18%) in RPBE. On average rev-vdW-DF2 put the 7 from the gas 0.56 eV (77%) too low, the 5 splittings on the surface 0.29 eV (31%) too low and the 3 recombinations 0.28 eV (22%) too high. In rev-vdW-DF2, 29 differences between them of over 0.2 eV (0.87 on average) were 58% off, and 86% had the right sign. So rev-vdW-DF2 missed our pass mark (0.2 eV and 25%, with differences under 50% off and 85% right in sign). RPBE met it. Trends between faces are barely tested. No measured case had a halogen, a precursor or a large ligand, or was on Mo or a silicide. That check is of clean faces. Among spectators only two values were checked, water's binding among O on Ru and CO's barrier to burning among O on Rh (with 0.44 of a layer, against the measured 0.5), and the mean absolute error was 0.18 eV (20% of the mean size) in rev-vdW-DF2, 0.33 (37%) in r²SCAN+rVV10, 0.18 (21%) in optB88-vdW and 0.27 (30%) in RPBE. These are too few for a pass."], "members": [{"member": "none", "rev-vdW-DF2": -1.52, "r²SCAN+rVV10": -1.6, "optB88-vdW": -1.58, "RPBE": 0.36}, {"member": "CH3CH(CH2)CH3*, 4 in the cell, or 2.9 a nm² (CH3CH(CH2)CH3 is isobutyl, C4H9)", "note": "Its own record lists doubts. ", "rev-vdW-DF2": -0.35, "r²SCAN+rVV10": -0.57, "optB88-vdW": -0.54, "RPBE": 3.02}, {"member": "N(CH3)2*, 4 in the cell, or 2.9 a nm²", "note": "Its own record lists doubts. ", "rev-vdW-DF2": 0.45, "r²SCAN+rVV10": 0.22, "optB88-vdW": 0.21, "RPBE": 3.37}, {"member": "C2H5*, 7 in the cell, or 5.0 a nm²", "note": "Its own record lists doubts. ", "rev-vdW-DF2": 1.88, "r²SCAN+rVV10": 1.64, "optB88-vdW": 1.7, "RPBE": 4.29}, {"member": "CH3*, 10 in the cell, or 7.1 a nm²", "note": "On the lowest proposed path DFT couldn't converge this step's saddle, so the barrier is only an estimate, which may be too high or too low. Its own record lists doubts. ", "rev-vdW-DF2": 2.58, "r²SCAN+rVV10": 2.44, "optB88-vdW": 2.51, "RPBE": 5.6}, {"member": "Cl*, 12 in the cell, or 8.6 a nm²", "note": "On the lowest proposed path DFT couldn't converge this step's saddle, so the barrier is only an estimate, which may be too high or too low. Its own record lists doubts.", "rev-vdW-DF2": 2.86, "r²SCAN+rVV10": 2.64, "optB88-vdW": 2.59, "RPBE": 3.34}, {"member": "Al*, 24 in the cell, or 17.1 a nm²", "note": "In DFT a rough band between a minimum of the reactants and one of the products showed no saddle above both, so the top is the highest minimum on it. Its own record lists doubts.", "rev-vdW-DF2": -0.62, "r²SCAN+rVV10": -0.7, "optB88-vdW": -0.71, "RPBE": 1.07}, {"member": "H*, 24 in the cell, or 17.1 a nm²", "note": "Its own record lists doubts. ", "rev-vdW-DF2": -0.75, "r²SCAN+rVV10": -0.86, "optB88-vdW": -0.99, "RPBE": 1.02}, {"member": "Ti*, 25 in the cell, or 17.9 a nm²", "note": "Its own record lists doubts.", "rev-vdW-DF2": -5.62, "r²SCAN+rVV10": -5.93, "optB88-vdW": -5.62, "RPBE": -3.04}], "agreement": {"margin": 0.05, "all methods but RPBE": {"on_each_member's_sign": {"agree": 9, "disagree": 0}, "on_each_pair's_order": {"agree": 36, "disagree": 0}}, "all methods": {"on_each_member's_sign": {"agree": 5, "disagree": 4}, "on_each_pair's_order": {"agree": 32, "disagree": 2, "too_close_to_tell": 2}}, "r²SCAN+rVV10 against rev-vdW-DF2": {"on_each_member's_sign": {"agree": 9, "disagree": 0}, "on_each_pair's_order": {"agree": 36, "disagree": 0}, "mean_difference": -0.181, "mean_absolute_difference_as_percent_of_the_mean_size": 9.8, "mean_absolute_difference_in_changes_between_members_as_percent_of_their_mean_size": 3.3}, "optB88-vdW against rev-vdW-DF2": {"on_each_member's_sign": {"agree": 9, "disagree": 0}, "on_each_pair's_order": {"agree": 36, "disagree": 0}, "mean_difference": -0.149, "mean_absolute_difference_as_percent_of_the_mean_size": 8.1, "mean_absolute_difference_in_changes_between_members_as_percent_of_their_mean_size": 3.9}, "RPBE against rev-vdW-DF2": {"on_each_member's_sign": {"agree": 5, "disagree": 4}, "on_each_pair's_order": {"agree": 32, "disagree": 2, "too_close_to_tell": 2}, "mean_difference": 2.24, "mean_absolute_difference_as_percent_of_the_mean_size": 121.0, "mean_absolute_difference_in_changes_between_members_as_percent_of_their_mean_size": 35.3}}}]}